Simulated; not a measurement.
{"formula": "Sr3Au8Bi", "space_group": "R3m", "property": "electric field gradients and quadrupole couplings", "method": {"name": "r²SCAN", "program": "dft", "known_error": "These runs use's own PAW data, which differ from the ground state's."}, "notes": ["Spin–orbit coupling is left out, which can move the gradients at and beside Au and Bi. In our tests it moved some heavy elements' by next to nothing, and Bi's in Bi₂Se₃ by over half."], "caution": "Some of these results are doubtful; see the notes after them.", "values": {"sites": {"Sr1": {"Vzz_1e21_V_per_m2": 2.64, "asymmetry": 0.0, "isotope": "87Sr", "quadrupole_coupling_size_MHz": 19.5, "highest_NQR_line_MHz": 3.24}, "Sr2": {"Vzz_1e21_V_per_m2": -1.52, "asymmetry": 0.0, "isotope": "87Sr", "quadrupole_coupling_size_MHz": 11.2, "highest_NQR_line_MHz": 1.87}, "Sr3": {"Vzz_1e21_V_per_m2": -0.99, "asymmetry": 0.0, "isotope": "87Sr", "quadrupole_coupling_size_MHz": 7.27, "highest_NQR_line_MHz": 1.21}, "Au1": {"Vzz_1e21_V_per_m2": -15.7, "asymmetry": 0.0, "isotope": "197Au", "quadrupole_coupling_size_MHz": 208, "highest_NQR_line_MHz": 104}, "Au2": {"Vzz_1e21_V_per_m2": -27.8, "asymmetry": 0.0, "isotope": "197Au", "quadrupole_coupling_size_MHz": 368, "highest_NQR_line_MHz": 184}, "Au3": {"Vzz_1e21_V_per_m2": -20.7, "asymmetry": 0.49, "isotope": "197Au", "quadrupole_coupling_size_MHz": 274, "highest_NQR_line_MHz": 142}, "Au4": {"Vzz_1e21_V_per_m2": -22.5, "asymmetry": 0.1, "isotope": "197Au", "quadrupole_coupling_size_MHz": 298, "highest_NQR_line_MHz": 149}, "Bi": {"Vzz_1e21_V_per_m2": 2.86, "asymmetry": 0.0, "Vzz_axis": "along c (towards a neighbouring Sr)", "isotope": "209Bi", "quadrupole_coupling_size_MHz": 29.2, "highest_NQR_line_MHz": 4.87}}}, "structure": {"cell": {"a": 5.718, "c": 28.723}, "sites": [["Sr", "3a", 0, 0, 0], ["Sr", "3a", 0, 0, 0.1291], ["Sr", "3a", 0, 0, 0.5132], ["Au", "3a", 0, 0, 0.3189], ["Au", "3a", 0, 0, 0.818], ["Au", "9b", 0.1651, 0.8349, 0.4041], ["Au", "9b", 0.1689, 0.8311, 0.8993], ["Bi", "3a", 0, 0, 0.6342]], "relaxed_in": "r²SCAN", "starting_structure": "a calculated one from the Alexandria database"}, "ground_state": {"method": "r²SCAN", "program": "dft", "energy_above_hull_meV_per_atom": 101, "magnetic_order": "none"}, "notes_on_the_results": {"notes": ["The gradients are for atoms at rest. Vzz is the tensor's principal value of largest size. A coupling is the size of eQVzz/h, for the isotope's tabulated quadrupole moment Q (Stone, IAEA, INDC(NDS)-0833, 2021, and for Bi arXiv:2503.19488). A site's number counts its element's sites in the structure's order.", "At Bi, a coarser mesh of k-points changes the gradient by 7%.", "By Löwdin's projections in the DFT code, Bi's p orbital along the axis of Vzz holds 1.19 electrons, and the two across it 1.20 each on average. These counts move charge from anions to cations, so they compare only between sites with like neighbours, and to about 0.03 electron. In our tests an imbalance of under 0.2 electron followed the gradient poorly.", "The gradient at Au1, Au2, Au3 and Au4 is less sure than the known error says. Those of linear gold(I) were 11 to 38% too small, and those of square-planar gold(III) up to 1.9 mm/s off, most of all where the measured one is near zero.", "At Sr1, Sr2, Sr3, Au1, Au2, Au3 and Au4, a coarser mesh of k-points may change the gradient by up to a quarter, or by 0.04 × 10²¹ V/m² where it is small."]}, "run_times": {"this_property": ["r²SCAN single point with electric field gradients (12 atoms, 864 k-points): 2.6 min on 4 vCPUs (Intel Xeon).", "r²SCAN single point with electric field gradients on a coarser k-mesh as a check (12 atoms, 392 k-points): 91 s on 4 vCPUs (Intel Xeon).", "r²SCAN single point (12 atoms, 392 k-points): 90 s on 4 vCPUs (Intel Xeon).", "Together these used 23 vCPU-minutes."]}}